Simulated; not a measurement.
{"formula": "LaGa2Sn", "space_group": "P4/mmm", "property": "optical response and colour of a metal", "method": {"name": "r²SCAN", "program": "dft", "known_error": "In our tests on 21 metals, its reflectance near 633 nm missed the measured one by 4 percentage points in the median, but by 19 to 28 in copper, TiN and AuAl₂, and in an earlier test by 38 in VN."}, "notes": ["The spectrum is that of independent particles, without local fields or spin–orbit coupling. The free electrons' damping isn't calculated, but taken as 0.1 eV. The transitions between bands are smeared by 0.1 eV, and their lifetimes, which would smooth peaks and dips, are left out.", "A reflectance is a flat surface's at normal incidence, and the colour is that of its mirror reflection in daylight. They and ε are means over polarisations. The film is free-standing and has that mean ε, and the sunlight is AM1.5G. The sphere is far smaller than the wavelength, and a value for a range is a mean over photon energy.", "r²SCAN misplaces the f levels of La, so the transitions from or to them are unreliable.", "The lowest plasmon is taken as the first energy at which ε₁ rises through zero with an ε₂ under 2, or under 5 if that zero is sharp. The strongest peak of energy loss can lie far higher. Over 8 eV ε₁ often grazes zero, so the plasmon can be many eV wide, and another zero could have counted. Its energy hasn't been tested against measurement.", "The remaining notes are on the crystal's structure and ground state.", "r²SCAN puts grey tin, the reference for Sn, about 0.1 eV per atom too far below white tin, the metal (against the real difference in Mehl et al., arXiv:2010.07168). So a metal's formation energy can be about 0.1 eV too high for each Sn atom, as our fit to measured intermetallics also finds, with a wide scatter. That changes its energy above the hull only where elemental Sn is a competing phase."], "structure": {"cell": {"a": 4.636, "c": 4.439}, "sites": [["La", "1a", 0, 0, 0], ["Ga", "2e", 0, 0.5, 0.5], ["Sn", "1c", 0.5, 0.5, 0]], "relaxed_in": "r²SCAN", "starting_structure": "a calculated one from the Alexandria database"}, "values": {"unscreened_plasma_energy_of_free_electrons_eV": 6.65, "least_unscreened_plasma_energy_over_polarisations_eV": 6.49, "polarisation_of_plasmon_and_onset": "none, as they are those of the mean ε", "lowest_plasmon_eV": 13.35, "interband_onset_eV": null, "reflectance_percent": {"450 nm": 67, "550 nm": 74, "633 nm": 74, "650 nm": 73}, "permittivity_at_633_nm": {"ε1": -20, "ε2": 26}, "interband_ε2": {"0.5 eV": 60, "0.75 eV": 46, "1 eV": 36, "1.25 eV": 39, "1.5 eV": 38, "2 eV": 25, "3 eV": 10, "5 eV": 7.0}, "plasmonic_quality_−ε1/ε2_at_633_nm": 0.75, "colour_CIELAB": {"L*": 89, "a*": -1, "b*": 5, "C*": 5}, "sunlight_absorbed_by_an_opaque_piece_percent": 27, "daylight_through_a_10_nm_film_percent": 19, "width_of_hyperbolic_range_eV": 0.0, "absorption_of_a_small_sphere_in_water_um2_per_um3": {"400 to 700 nm": 13, "700 to 1350 nm": 3.2}, "mean_interband_ε2_from_800_to_2500_nm": 42}, "ground_state": {"method": "r²SCAN", "program": "dft", "energy_above_hull_meV_per_atom": 132, "magnetic_order": "none"}, "notes_on_the_results": {"notes": ["The free electrons' plasma energy is 6.65 eV (6.5 across c and 7.0 along c). With the transitions between bands, the lowest plasmon lies at 13.35 eV, where the mean ε₁ rises through zero and ε₂, with the free electrons' part, is 0.24.", "The mean ε₂ of the transitions between bands is already over 1 at 0.3 eV, the lowest energy that is looked at, so no onset is given. A clear window, in which it stays under 1 just above the plasmon, is looked for only where the plasmon lies under 5 eV.", "At 633 nm, depending on the polarisation, it reflects 73% across c and 75% along c, a contrast of 2 points.", "The absorption of a small sphere of it in water has no strong, clear peak between 0.5 and 5 eV, but rises to 74 μm² per μm³ by 5 eV. The sphere's plasmon needs ε₁ near −3.5 and a small ε₂."]}, "run_times": {"this_property": ["r²SCAN single point with independent-particle optics (4 atoms, 600 k-points, 150-point k-mesh for the optics, 66 bands, k·p interpolation between the k-points): 27 s on 4 vCPUs (AMD EPYC)."]}}